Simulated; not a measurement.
{"formula": "Mg2TeSe", "space_group": "P3m1", "property": "point defect", "of": {"defect": "interstitial Se"}, "method": {"name": "HSE06 supercell at one k-point, with the atoms held where r²SCAN+rVV10 left them after a search in PBEsol, and corrected for its size", "program": "VASP 6.6.1, with our DFT code for the band gap and the permittivities, and pydefect 0.10.1 for the correction"}, "notes": ["Charges from +2 to −2 were calculated, in a supercell of 48 atoms whose images lie 11.3 Å apart. There, at one mean-value k-point, away from Γ, VASP relaxed 16 defect structures with PBEsol, and then, with r²SCAN+rVV10, the best at each charge that the defect held. A relaxation stops, often at its first step in the second functional, once it is predicted to gain under 4 meV more in the first or 8 meV in the second, and that gain is counted. One that runs out of steps may have up to 50 meV left. The size correction (after Kumagai and Oba) uses a static permittivity of 7.0 to 7.5 by axis.", "Each charge's spin was chosen at a k-point that splits degenerate levels, and in PBEsol unless another came close there, so a higher one may be the true one. Only its likeliest places were calculated, so a lower one may have been missed. Only the nearest neighbours are listed, so longer bonds may be left out.", "The remaining notes are on the crystal's structure and ground state.", "The gap in r²SCAN+rVV10 is typically 20 to 30% too narrow, by our tests.", "With spin–orbit coupling a gap in r²SCAN+rVV10 is usually too narrow, so it needn't be nearer the real one than the gap without."], "caution": "Some of these results are doubtful; see the notes after them.", "values": {"host_band_gap_eV": 2.67, "stable_charges": [1, 0, -2], "transition_levels": [{"charges": "+1/0", "above_valence_band_eV": 0.47, "below_conduction_band_eV": 2.2}, {"charges": "0/-2", "above_valence_band_eV": 1.65, "below_conduction_band_eV": 1.02}]}, "structure": {"cell": {"a": 4.38, "c": 7.116}, "sites": [["Mg", "1a", 0, 0, 0], ["Mg", "1b", "1/3", "2/3", 0.4598], ["Te", "1a", 0, 0, 0.6073], ["Se", "1b", "1/3", "2/3", 0.0989]], "relaxed_in": "r²SCAN+rVV10", "starting_structure": "a calculated one from the Alexandria database"}, "ground_state": {"method": "r²SCAN+rVV10", "program": "our DFT code", "energy_above_hull_meV_per_atom": 35, "magnetic_order": "none"}, "notes_on_the_results": {"notes": ["VASP then ran HSE06 on five of the defect's structures and on the perfect cell, with the atoms held. Those are the states that were stable in r²SCAN or might become so, and the hybrid hasn't tested any other charge. The valence-band top is the perfect cell's highest level, moved by r²SCAN's step from its k-point to the true top, and the gap of 2.7 eV is HSE06's by our DFT code. These values leave out spin–orbit coupling, which narrows the ground state's gap by 0.26 eV.", "As the Fermi level rises through the gap, the defect's charge goes from +1 to 0, then −2. (+1/0) lies 0.47 eV above the valence-band top and 2.20 eV below the conduction-band bottom. (0/−2) lies 1.65 eV above the valence-band top and 1.02 eV below the conduction-band bottom. It takes more than one electron at once (negative U), and there the charge −1 lies 0.46 eV higher.", "Counting from the valence-band top, the study from r²SCAN+rVV10's energies, in the same gap, has (+1/0) at 0.52 eV; (0/−2) at 1.57 eV.", "At a charge of −2, it has 6 Mg at 2.67 to 2.73 Å and 3 Se at 3.22 Å. At a charge of 0, it has 1 Se at 2.48 Å, 2 Mg at 2.49 to 2.98 Å and 1 Te at 3.06 Å, and one Se atom has moved 1.2 Å away from it. At a charge of +1, with one unpaired electron and 73% of the atoms' spin on two Te, it has 3 Mg at 2.57 to 2.72 Å and 1 Te at 2.59 Å, and one Te atom has moved 1.7 Å away from it.", "At a charge of −2 at least one starting structure didn't settle, or rearranged the whole cell, and is left out.", "HSE06 often makes so wide a gap too narrow, by a few tenths of an eV or, in the widest, by over 2 eV, so levels may lie further from one edge or both than is given, and one just inside the true gap may be missed.", "The remaining notes are on the crystal's structure and ground state.", "Another structure of this formula, one from Alexandria in space group I-42d, lies 12 meV per atom below the crystal."], "on_the_method": {"known_error": "This sort of defect wasn't checked systematically, but donors' levels deeper than 0.1 eV were 0.3 eV from measured ones on average, and anion vacancies' 0.5 eV."}}, "run_times": {"this_property": ["Our DFT code, r²SCAN single point, 2 runs (4 atoms): 6 s (108 k-points) and 11 s (450 k-points) on 4 vCPUs (AMD EPYC).", "Our DFT code, r²SCAN single point with band energies, 2 runs (4 atoms, 108 k-points): 6 s (bands at 7 k-points) and 11 s (bands at 68 k-points) on 4 vCPUs (AMD EPYC).", "Our DFT code, HSE06 single point (4 atoms, 108 k-points): 12 s on 16 vCPUs (AMD EPYC).", "Our DFT code, r²SCAN single point with band energies (4 atoms, 196 k-points, bands at 4 k-points): 8 s on 4 vCPUs (Intel Xeon).", "Our DFT code, r²SCAN DFPT Γ-point phonons, permittivity and Born charges with their ground state (4 atoms, 144 k-points, further k-points of its own for the field's response): 42 s on 4 vCPUs (AMD EPYC).", "pydefect, finite-size charge corrections, 19 runs: 2 to 3 s each on 4 vCPUs, summing to 40 s.", "Its runs, timed or not, include those on the perfect crystal, and the semilocal search for the defect's structures."]}}